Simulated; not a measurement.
{"material": "amorphous Si₄₁B₂₃Ca₁₉Al₁₇ oxide", "nominal_atomic_percent": {"Al": 6.51, "B": 8.81, "Ca": 7.28, "O": 61.69, "Si": 15.71}, "how_its_cells_were_made": "The learned potential PET-MAD-S 1.6 cooled 6 melts of about 102 atoms (starting temperature 3900 to 4400 K) at 110 to 120 K/ps, with its pressure corrected to DFT's, to 45% of their starting temperature, and then to 300 K in a few ps. VASP, in r²SCAN+rVV10 without spin, then relaxed each glass's atoms and volume at 0 K. Springs kept the hot anions from pairing. So fast a quench leaves more disorder than a real glass has, and the composition may really crystallise or unmix.", "cell": "Number 1 of 6. One cell's values scatter about the glass's.", "atoms_in_the_cell": {"Al": 7, "B": 9, "Ca": 7, "O": 63, "Si": 16}, "structure": {"method": "A learned potential's quench, last relaxed in r²SCAN+rVV10 by our DFT code.", "cubic_cell_side_angstrom": 11.212, "positions_angstrom": {"Al": [[4.1, 3.83, 3.8], [6.29, 2.53, 1.62], [10.7, 2.57, 4.43], [10.75, 7.16, 5.9], [3.83, 8.57, 10.62], [5.8, 9.47, 6.67], [3.79, 2.05, 1.51]], "B": [[2.27, 4.17, 1.5], [2.73, 9.33, 3.91], [0.53, 3.57, 7.0], [6.95, 8.49, 4.17], [6.58, 5.28, 0.62], [8.7, 4.49, 4.26], [1.41, 0.32, 6.73], [3.66, 9.31, 1.56], [2.54, 2.64, 6.11]], "Ca": [[5.63, 11.09, 10.15], [4.44, 3.25, 9.88], [6.85, 8.31, 0.75], [10.22, 4.61, 1.67], [4.08, 0.66, 4.84], [1.17, 6.95, 0.33], [7.68, 0.3, 4.54]], "O": [[2.64, 8.74, 0.84], [0.85, 1.73, 3.66], [2.71, 8.29, 4.74], [9.23, 10.51, 8.92], [5.34, 5.15, 10.93], [2.9, 3.25, 0.6], [1.93, 10.46, 4.09], [9.94, 10.01, 4.41], [9.72, 5.91, 9.33], [9.39, 1.55, 3.91], [6.78, 10.14, 7.96], [10.46, 8.83, 2.16], [3.71, 9.4, 2.93], [2.77, 4.21, 2.78], [6.61, 9.48, 5.05], [7.59, 10.29, 11.0], [9.96, 4.14, 3.9], [4.8, 5.67, 8.5], [10.39, 9.98, 11.06], [2.29, 1.27, 6.21], [1.93, 3.51, 6.96], [1.23, 4.93, 1.12], [2.99, 0.83, 2.42], [4.18, 10.2, 6.63], [3.69, 9.73, 9.3], [5.39, 4.93, 3.96], [3.52, 2.93, 5.21], [6.11, 3.27, 7.09], [2.59, 8.23, 7.39], [3.81, 6.26, 6.11], [0.18, 0.16, 6.18], [8.69, 8.16, 10.25], [6.22, 6.25, 1.74], [8.88, 10.88, 6.44], [5.03, 1.47, 8.58], [9.3, 11.12, 1.94], [3.21, 6.84, 10.32], [5.5, 7.9, 7.25], [11.14, 4.25, 8.02], [4.75, 9.6, 0.76], [4.92, 2.56, 2.81], [10.68, 8.78, 6.62], [1.16, 6.55, 5.91], [7.61, 1.33, 8.06], [10.1, 7.34, 4.28], [6.49, 5.68, 6.47], [10.16, 6.56, 0.55], [7.39, 1.45, 2.4], [6.25, 7.35, 4.09], [9.74, 2.52, 1.38], [8.36, 4.25, 7.88], [8.04, 3.86, 5.3], [7.63, 6.0, 11.08], [5.16, 1.77, 0.39], [6.94, 4.01, 1.09], [1.85, 10.73, 7.72], [8.02, 5.4, 3.48], [11.03, 2.92, 6.07], [5.45, 7.77, 10.27], [9.71, 6.06, 6.68], [8.0, 8.71, 3.24], [0.73, 11.0, 1.76], [6.01, 0.91, 5.98]], "Si": [[2.55, 7.3, 6.05], [9.75, 5.1, 7.95], [10.55, 10.28, 1.42], [9.03, 1.48, 2.3], [7.29, 4.29, 6.67], [5.15, 6.38, 7.03], [6.45, 5.9, 3.32], [10.31, 10.18, 6.0], [8.94, 9.77, 10.32], [9.65, 8.65, 3.54], [4.74, 6.35, 9.99], [8.12, 11.02, 7.88], [9.06, 6.6, 10.62], [1.53, 0.47, 2.99], [6.12, 1.68, 7.41], [3.12, 9.71, 7.78]]}}, "density": {"method": "The volume that VASP's r²SCAN+rVV10 gave after the learned potential's quench.", "known_error": "It was 4% from the measured density (root mean square) in 45 oxide glasses and dense films.", "g_per_cm3": 2.38}, "thermal_conductivity": {"method": "Calculated by the harmonic theory of Allen and Feldman, in r²SCAN+rVV10 without spin, by our plane-wave PAW DFT code. That relaxed the cell's atoms again at its volume, to 0.003 eV/Å, and found its force constants by perturbation theory, at 500 eV and Γ. They were interpolated to 4×4×4 wavevectors, with the long-ranged forces of the Born charges. A mode's diffusivity sums its couplings to the others by the heat flux, and we gave that sum's delta function a Gaussian's standard deviation of 1.5 meV, which is four spacings of the lower half of the modes. The modes have Bose–Einstein statistics, and the structure is frozen at every temperature. Anharmonicity, the long free paths of sound waves, any electrons' heat and a film's interfaces are left out.", "known_error": "It usually reads low, and it failed its check on films. For about 55 bulk oxide glasses at room temperature, it gave a median 0.8 of the measured value, and 0.65 to 1.1 for eight in ten. About a quarter of those were measured as diffusivities, which we multiplied by our own heat capacities. For 19 oxide and nitride films the median was 0.8 too, but that range was 0.5 to 1.6, and it predicted the changes between one laboratory's films no better than assuming none. In–Zn and In–Ga–Zn oxides read 0.45 to 0.75, and no oxide of Hf or Zr could be checked. Other temperatures are nearly unchecked, and the cold values can be much lower still, as Si₃N₄'s was at 100 K.", "at_300_k_w_per_m_k": 0.793, "along_x_y_and_z_at_300_k_w_per_m_k": [0.828, 0.809, 0.741], "by_temperature_w_per_m_k": {"100 K": 0.424, "150 K": 0.571, "200 K": 0.671, "250 K": 0.741, "300 K": 0.793, "400 K": 0.863, "500 K": 0.907, "600 K": 0.936}}, "dielectric_response": {"method": "Perturbation theory in r²SCAN+rVV10 by our DFT code, on a shifted 2×2×2 mesh, with the ions' part from the harmonic modes at Γ. One soft mode can dominate that part in a cell.", "known_error": "These weren't themselves checked against measurements. In 356 oxide cells both constants were a median 2% above those of a method in VASP, whose static constant erred by about 25% against measured oxides. That one was 1.6 to 1.8 times too high for five of nine films with much La or Zr, and only 0.4 to 0.6 of the four highest measured constants, those of Nb₂O₅, SrTa₂O₆, LaLuO₃ and a bismuth borate.", "electronic_dielectric_constant": 2.34, "static_dielectric_constant": 5.78, "mean_born_charges_e": {"Al": 2.59, "B": 2.21, "Ca": 2.33, "O": -1.65, "Si": 3.11}}, "run_times": ["r²SCAN+rVV10 relaxation, perturbation theory with a field and Allen–Feldman sums in our DFT code (102 atoms): 444 s on 16 vCPUs (AMD EPYC)."]}